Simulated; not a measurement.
{"property": "formation energy and charge levels of a defect in a 2D semiconductor or insulator", "host": "monolayer InSe (GaSe type)", "formula": "InSe", "defect": "In on a site of Se", "symbol": "In_Se", "series": ["Atoms on a site of Se, in monolayer InSe, with what is put in changing", "Monolayers with In on the site of an anion, with the host changing"], "method": "Plane-wave PAW DFT in our DFT code, on a free-standing monolayer that repeats only in its plane, with no symmetry and no vibrations. r²SCAN+rVV10 made 101 rough relaxations in a cell of 36 sites at one k-point, from different sites, remade bonds, random moves and net spins, and from the lowest neutral shapes among 120 relaxations in the learned potential PET-MAD and in another. r²SCAN+rVV10 relaxed the lowest few at each charge in the main cell of 144 sites at Γ, and HSE06, which has no dispersion here, relaxed the lowest few of those, and each charge's shape at the next. r²SCAN+rVV10 also tried HSE06's lowest. rev-vdW-DF2 relaxed only r²SCAN+rVV10's lowest, or failing that HSE06's. Each of these three functionals has its own lattice, which is held. Forces were brought under 0.025 eV/Å. The charges from −2 to +2 were tried. The screened hybrid is a single point on HSE06's structure. It is r²SCAN with a share of exact exchange that follows the sheet's calculated screening, from 14% at short range to 100% at long range. Spin–orbit coupling is only in the values that name it, which are single points with any moment along the normal. Each listed charge's lowest state in the main cell was tested by our DFT code's search for lower electronic states. A charged cell is corrected to a lone defect by our own form of the dielectric-slab correction (after Komsa and others, Phys. Rev. X 4, 031044), with r²SCAN+rVV10's static polarisabilities and the far atoms' potentials.", "lab_check_and_known_error": "This kind missed its lab check for levels, sites and ionisation energies, and passed it for the type of doping. The levels were measured by tunnelling in Mo and W dichalcogenides on substrates, while these sheets are free, and are themselves uncertain by 0.1 to 0.35 eV. With spin–orbit shifts added, HSE06's one-electron levels missed 21 measured depths by 0.30 eV on average (14% of the gap, against a mark of 10%), mostly by being shallower, and ordered 87% of clearly different pairs rightly. Its charge transition levels missed 12 by 0.29 eV (15%), the screened hybrid's by 0.27 (14%), and both ordered only 55% rightly. HSE06 had the measured type of doping in 24 of 26 cases, and the site, shape or spin in 10 of 14, some of them measured on thicker crystals, and two hosts' ionisation energies missed by 3% on average. Before doubtful measurements were set aside those were 25 of 29, 10 of 15 and, for three hosts, 6%. No formation energy was checked against a measurement. In r²SCAN+rVV10, and mostly in Mo and W dichalcogenides, a cell about twice as large moved formation energies and levels by 0.02 eV on average (under 1% of the mean energy or gap), though a shallow carrier's can move by 0.2. In that functional VASP repeated 49 formation energies to 0.02 eV on average (0.7% of their mean size), and 99 levels to under 0.01 eV (0.3% of the gap). In 59 cases from across this kind, a search with three times the starts found an HSE06 state that was over 0.1 eV lower (4% of a typical gap) at 10 of 195 charges, by up to 0.85 eV, though at none in a Mo or W dichalcogenide.", "definitions": "A defect counts as named while its guests stay near their sites and no other atom leaves its own by most of a bond. Other defects of the same atoms, such as swaps, weren't searched in full. Charge transition levels are thermodynamic, between the lowest shapes and spins found at each charge, and include the weakly screened energy of charging a sheet in vacuum. Of the band gaps, only the screened hybrid's and G₀W₀'s have that energy too, so a level just beyond another method's edge (a negative depth) can be inside a free sheet's gap. The screened hybrid's depths can be a few tenths of an eV too large, as its gap is mostly wider than G₀W₀'s and lacks spin–orbit coupling. A substrate or a dielectric would narrow the gap, and make donors and acceptors shallower. A carrier spreads over the cell if its mean weight on the outer half of the atoms is over 60% of that on all. A charge that is only such a carrier isn't counted, and a method that doesn't hold a charge has no value for its levels. A defect that is positive at mid-gap acts as a donor, and one that is negative as an acceptor, while a neutral one may still be a deep trap. There two charges are given where a level lies within 0.1 eV, and a neutral defect's spread carrier counts as given up. The screening length is 2π times the in-plane polarisability. One-electron levels are Kohn–Sham eigenvalues above that method's valence band, aligned by the far atoms with no charge correction. They're among the ten bands on either side of the last filled one, less those that spread over the cell. Without spin or spin–orbit coupling each holds two electrons. HSE06's solid reservoirs have r²SCAN+rVV10's cells, which are scaled to its own minimum unless they hold layers, chains or molecules. In a limit that is rich in one of the host's elements, the monolayer sets the other's, and no further compound is considered. A method in which the monolayer is unstable against its elements has no such limits. Heights count from the bent sheet, and nearest atoms are in Å from the defect's middle, with z along the normal. Moments are Hirshfeld's. A small v is a vacancy.", "notes": ["In r²SCAN+rVV10 the level to the charge -2 lies well inside the conduction band, and isn't listed.", "The charge +3 wasn't tried, and may be stable too.", "In the screened hybrid the charge +2 is stable over less than 0.15 eV, which is within the method's error."], "host_values": {"lattice_constants_Å": {"HSE06": [4.039], "r²SCAN+rVV10": [4.007], "rev-vdW-DF2": [4.049]}, "bonds_in_HSE06_Å": {"In–Se": [2.65], "In–In": [2.8]}, "band_gap_eV": {"HSE06": 2.27, "screened hybrid": 3.18, "r²SCAN+rVV10": 2.07, "rev-vdW-DF2": 1.46, "r²SCAN+rVV10 with spin–orbit coupling": 2.05, "G₀W₀ from r²SCAN, on HSE06's structure": 3.02}, "valence_band_from_the_vacuum_eV": {"HSE06": -6.43, "screened hybrid": -6.95, "r²SCAN+rVV10": -6.27, "rev-vdW-DF2": -6.16, "r²SCAN+rVV10 with spin–orbit coupling": -6.24}, "static_screening_length_in_r²SCAN+rVV10_Å": 40.1, "carriers_trapped_by_the_perfect_sheet": {"about": "In the same cells and methods, the sheet with no defect was searched for a pair of holes or of electrons that traps itself, from joined atoms and broken bonds, and in HSE06 for a single carrier, from a few distortions. A positive depth means that they are lower trapped than in the band, and a negative one that the state is metastable. No barrier to trapping was calculated, and none of this was checked against a measurement.", "states": [{"carriers": "a hole", "structure_in_HSE06": "No bond is made or broken. The largest moment is 0.09 μB, on Se.", "transition": "(+1/0)", "above_the_valence_band_eV": {"HSE06": -0.24, "screened hybrid": 0.2}}, {"carriers": "two holes", "structure_in_HSE06": "One In lies 1.09 Å outwards from a site of In, with 3 Se at 2.52 Å. One In lies 1.09 Å outwards from a site of In, with 3 Se at 2.52 Å. Those two sites are 2.80 Å apart, one above the other.", "transition": "(+2/0)", "above_the_valence_band_eV": {"HSE06": -0.41, "screened hybrid": -0.05, "r²SCAN+rVV10": -0.74}}]}, "formation_energy_eV_per_formula_unit": {"HSE06": -1.29, "r²SCAN+rVV10": -1.2, "rev-vdW-DF2": -0.89}}, "formation_energy_when_neutral_eV": {"from solid In (I4/mmm) and solid Se (P3_121)": {"HSE06": 3.23, "r²SCAN+rVV10": 3.18, "rev-vdW-DF2": 2.59}, "In-rich": {"HSE06": 1.94, "r²SCAN+rVV10": 1.98, "rev-vdW-DF2": 1.7}, "Se-rich": {"HSE06": 4.52, "r²SCAN+rVV10": 4.38, "rev-vdW-DF2": 3.48}}, "charges_stable_within_the_gap": {"HSE06": [1, 0, -1], "screened hybrid": [2, 1, 0, -1]}, "agreement_of_the_methods": "HSE06, r²SCAN+rVV10 and rev-vdW-DF2 agree on the sign of the formation energy from the elements, and span 0.64 eV, or 20% of the largest. HSE06, screened hybrid, r²SCAN+rVV10 and rev-vdW-DF2 agree on its charge at mid-gap. From the vacuum, the 4 functionals' (+2/+1) levels span 0.20 eV, or 9% of HSE06's gap. From the vacuum, the 4 functionals' (+1/0) levels span 0.44 eV, or 19% of HSE06's gap. From the vacuum, the 4 functionals' (0/-1) levels span 0.13 eV, or 6% of HSE06's gap.", "states": [{"charge": 2, "method": "HSE06", "net_spin_μB": 1, "structure": "One In lies 1.94 Å inwards from a site of Se, with 1 Se at 2.78 Å and 3 In at 2.87 and 2.94 (×2) Å.", "largest_moments_μB": ["In 0.22", "In 0.18", "In 0.09", "In 0.09", "Se 0.05"], "Bader_charges_e": ["In +0.27"], "charge_correction_eV": 2.72, "nearest_atoms": ["In 0.00 -0.01 0.73", "Se 0.02 -0.08 -2.05", "In -0.02 -2.83 1.29", "In 2.42 1.52 1.34", "In -2.44 1.50 1.37", "In -2.24 1.29 -1.51", "In 2.29 1.31 -1.52", "In 0.00 -2.83 -1.54", "Se 4.04 0.01 2.68", "Se -4.06 0.00 2.70"]}, {"charge": 1, "method": "HSE06", "net_spin_μB": 2, "structure": "One In lies 1.66 Å inwards from a site of Se, with 1 Se at 2.84 Å and 3 In at 2.84 Å.", "largest_moments_μB": ["In 0.46", "In 0.22", "In 0.22", "In 0.22", "In 0.09", "In 0.09", "In 0.09"], "Bader_charges_e": ["In +0.21"], "charge_correction_eV": 0.69, "nearest_atoms": ["In 0.00 0.00 1.08", "In 0.00 -2.81 1.44", "Se 0.00 0.00 -1.75", "In -2.44 1.41 1.44", "In 2.44 1.41 1.44", "In 0.00 -2.71 -1.39", "In -2.34 1.35 -1.39", "In 2.34 1.35 -1.39"], "next_states_found": [{"higher_by_eV": {"HSE06": 0.12}, "net_spin_μB": 0, "structure": "One In lies 1.68 Å inwards from a site of Se, with 1 Se at 2.83 Å and 3 In at 2.83 (×2) and 2.85 Å. Its moments are opposed (a broken-symmetry state), so this isn't a true gap between multiplets."}]}, {"charge": 0, "method": "HSE06", "net_spin_μB": 1, "structure": "One In lies 1.46 Å outwards and 1.25 Å sideways from a site of Se, with 1 Se at 3.16 Å and 2 In at 3.27 and 3.41 Å. From it, that site's other neighbours are 1 In at 4.16 Å. Of the host's atoms, these have drawn together: In–In from 4.04 to 3.07 Å.", "largest_moments_μB": ["In 0.25", "In 0.13", "In 0.08", "In 0.07", "In 0.06", "Se 0.05"], "Bader_charges_e": ["In +0.52"], "nearest_atoms": ["In 0.57 -0.27 4.01", "In -2.32 1.05 1.31", "In -0.87 -1.65 1.24", "In 1.27 1.39 1.28", "Se 1.25 -2.94 2.47", "Se 3.45 0.32 2.52", "Se -2.46 3.49 2.53", "Se -4.55 0.23 2.59", "Se 1.48 3.72 2.58", "Se -2.61 -3.20 2.58"], "next_states_found": [{"higher_by_eV": {"HSE06": 0.21}, "net_spin_μB": 1, "structure": "One In lies 1.43 Å inwards from a site of Se, with 3 In at 2.74 (×2) and 2.82 Å and 1 Se at 2.87 Å. The sheet bends by 0.2 Å across the cell."}]}, {"charge": -1, "method": "HSE06", "net_spin_μB": 0, "structure": "One In lies 1.23 Å outwards and 0.57 Å sideways from a site of Se, with 3 In at 3.12 (×2) and 3.36 Å. Of the host's atoms, these have drawn together: In–In from 4.04 to 3.14 Å (×2).", "Bader_charges_e": ["In +0.34"], "charge_correction_eV": 0.65, "nearest_atoms": ["In 0.25 -0.14 3.87", "In -1.69 0.97 1.36", "In 1.41 1.49 1.47", "In -0.59 -1.96 1.47", "Se 1.62 -3.23 2.56", "Se 3.61 0.22 2.56", "Se -2.14 3.46 2.59", "Se -4.07 0.12 2.59"], "next_states_found": [{"higher_by_eV": {"HSE06": 0.03}, "net_spin_μB": 0, "structure": "One In lies 1.32 Å outwards and 0.09 Å sideways from a site of Se, with 3 In at 3.03 and 3.33 (×2) Å. Of the host's atoms, these have drawn together: In–In from 4.04 to 3.03 Å."}, {"higher_by_eV": {"HSE06": 0.24}, "net_spin_μB": 2, "structure": "One In lies 1.30 Å outwards from a site of Se, with 3 In at 3.19 Å. Around a taken site of Se, In–In has closed from 4.04 to 3.44 Å (×3)."}]}], "lowest_neutral_shapes_of_the_search": [{"method": "r²SCAN+rVV10, roughly, in the small cell", "above_the_lowest_eV": 0.0, "net_spin_μB": 1, "structure": "One In lies 1.31 Å outwards and 1.07 Å sideways from a site of Se, with 2 In at 3.13 and 3.30 Å. From it, that site's other neighbours are 1 In at 3.91 Å. Of the host's atoms, these have drawn together: In–In from 4.01 to 3.08 Å."}, {"method": "r²SCAN+rVV10, roughly, in the small cell", "above_the_lowest_eV": 0.0, "net_spin_μB": 1, "structure": "One In lies 1.22 Å outwards and 0.76 Å sideways from a site of Se, with 2 In at 3.08 and 3.30 Å. From it, that site's other neighbours are 1 In at 3.59 Å. Of the host's atoms, these have drawn together: In–In from 4.01 to 3.10 Å."}, {"method": "r²SCAN+rVV10, roughly, in the small cell", "above_the_lowest_eV": 0.0, "net_spin_μB": 1, "structure": "One In lies 1.20 Å outwards and 0.63 Å sideways from a site of Se, with 2 In at 3.07 and 3.39 Å. From it, that site's other neighbours are 1 In at 3.43 Å. Of the host's atoms, these have drawn together: In–In from 4.01 to 3.11 Å."}, {"method": "r²SCAN+rVV10, roughly, in the small cell", "above_the_lowest_eV": 0.27, "net_spin_μB": 1, "structure": "One In lies 0.39 Å inwards from a site of Se, with 3 In at 2.67 and 2.76 (×2) Å."}], "run_times": ["r²SCAN+rVV10 single point in our DFT code (36 atoms): 12 s on 4 vCPUs (AMD EPYC).", "r²SCAN+rVV10 rough relaxations of the search, up to eight in turn, in our DFT code, 23 runs (36 atoms): 41 to 6,697 s each on 4 vCPUs (AMD EPYC, Intel Xeon).", "relaxations with a learned potential, and not DFT (36 atoms): 18 s on one shared H100.", "relaxations with the learned potential PET-MAD, and not DFT (36 atoms): 65 s on 16 vCPUs (Intel Xeon).", "r²SCAN+rVV10 single point in our DFT code, 6 runs (144 atoms): 79 to 231 s each on 16 vCPUs (AMD EPYC, Intel Xeon).", "r²SCAN+rVV10 relaxation in our DFT code, 14 runs (144 atoms): 121 to 695 s each on 16 vCPUs (AMD EPYC, Intel Xeon).", "HSE06 single point in our DFT code (144 atoms): 15 s on one H200.", "HSE06 relaxation in our DFT code, 11 runs (144 atoms): 15 to 36 s each on one H200.", "HSE06 relaxation in our DFT code, 7 runs (144 atoms): 16 to 54 s each on one H100.", "HSE06 search for a lower electronic state in our DFT code, 2 runs (144 atoms): 48 to 51 s each on one H100.", "r²SCAN+rVV10 search for a lower electronic state in our DFT code, 3 runs (144 atoms): 393 to 610 s each on 16 vCPUs (AMD EPYC).", "screened hybrid single point in our DFT code (144 atoms): 53 s on one H200.", "screened hybrid single point with a search for a lower electronic state in our DFT code, 3 runs (144 atoms): 77 to 185 s each on one H200.", "rev-vdW-DF2 single point in our DFT code (144 atoms): 48 s on 16 vCPUs (AMD EPYC).", "rev-vdW-DF2 relaxation with a search for a lower electronic state in our DFT code, 4 runs (144 atoms): 176 to 498 s each on 16 vCPUs (AMD EPYC).", "r²SCAN+rVV10 spin–orbit single point in our DFT code (144 atoms): 18 s on one H200.", "r²SCAN+rVV10 spin–orbit single point with a search for a lower electronic state in our DFT code, 4 runs (144 atoms): 16 to 59 s each on one H200.", "HSE06 search for a lower electronic state in our DFT code, 2 runs (144 atoms): 42 to 60 s each on one H200.", "r²SCAN+rVV10 search for a lower electronic state in our DFT code, in which at least one calculation stopped for want of memory, 2 runs (144 atoms): 257 to 379 s each on 16 vCPUs (AMD EPYC, Intel Xeon).", "r²SCAN+rVV10 search for a lower electronic state in our DFT code (144 atoms): 45 s on one H100.", "screened hybrid single point with a search for a lower electronic state in our DFT code (144 atoms): 174 s on one H100.", "HSE06 search for a lower electronic state in our DFT code, in which at least one calculation stopped for want of memory (144 atoms): 1,258 s on 16 vCPUs (Intel Xeon).", "HSE06 search for a lower electronic state in our DFT code (144 atoms): 2,057 s on 60 vCPUs (Intel Xeon).", "r²SCAN+rVV10 search for a lower electronic state in our DFT code (144 atoms): 23 s on one H200."]}